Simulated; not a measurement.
{"material": "amorphous Zr₆₁Ti₂₁Y₁₈ oxide", "family": "amorphous high-κ oxides", "design": {"base": "Zr", "second": "Ti", "second_percent": 21, "third": "Y", "third_percent": 18, "fourth": null, "fourth_percent": 0, "nitrogen": 0}, "nominal_atomic_percent": {"O": 65.64, "Ti": 7.22, "Y": 6.19, "Zr": 20.96}, "method": "One cell of this glass, which learned potentials quenched from the melt and DFT then relaxed. One cell's values scatter about the glass's. Springs kept the hot anions from pairing. So fast a quench leaves more disorder than a real glass has, and the composition may really crystallise or unmix. VASP then calculated the cells in r²SCAN+rVV10 at one k-point, without spin. A cell counts as relaxed if no force is over 0.15 eV/Å. A learned potential proposes how the ions follow a strain or a field, and directions in which it slides are pinned. That can leave one cell's modulus a fifth too high. The moduli are Voigt's averages, an upper bound. Neighbours are counted within 1.32 times the cation's usual distance to its three nearest anions, and their means are over the cations. The mean bond length averages each kind of bond's median. The formation energy is from the elements' crystals and molecules, whose runs had their own cutoff and k-meshes, with no correction. The electrons' responses are plain r²SCAN's. The spectrum is of independent electrons on a finer mesh, with the empty bands raised by HSE06's shift. Tauc's line is fitted where α is 30,000 to 200,000 per cm, and no gap is given where it ends well below the cells' lowest transitions. The index is at 633 nm, from ε∞ in a finite field, with that spectrum's dispersion.", "check_against_measurements": {"summary": "Against measurements on dense films and bulk glasses of oxides and oxynitrides, this method's mean error, and its root-mean-square error in a change, were: density 1% low and 5% (45 cases); Young's modulus 18% low and 21% (29 cases); index 1% high and 3% (34 cases); dielectric constant κ 3% low and 37% (76 cases); Tauc gap 13% low and 23% (31 cases, and 1 with no value). Over amorphous materials of all sorts, they were 1% high and 2% for 50 bond lengths, and 1% high and 13% for 53 coordination numbers. No formation energy or thermal conductivity was compared.", "properties": {"density": {"bar": "met", "least_change_taken_as_resolved": "12%"}, "Young's modulus": {"bar": "missed, with an error in a change of 21% (23% among films), against a bar of 11% and 64% for predicting no change", "least_change_taken_as_resolved": "26%"}, "refractive index": {"bar": "missed, with an error in a change of 4.1% among films, against a bar of 3.5% and 19% for predicting no change", "least_change_taken_as_resolved": "7%"}, "dielectric constant κ": {"bar": "missed, with an error in a change of 37% (45% among films), against a bar of 15% and 90% for predicting no change", "least_change_taken_as_resolved": "57%"}, "Tauc gap": {"bar": "missed, with an error in a change of 23%, against a bar of 9% and 39% for predicting no change", "least_change_taken_as_resolved": "26%"}, "mean bond length": {"bar": "missed, with an error in a change of 2.7% among films, against a bar of 2% and 22% for predicting no change", "least_change_taken_as_resolved": "4%"}, "mean coordination number": {"bar": "missed, with an error in a change of 13% (15% among films), against a bar of 10% and 69% for predicting no change", "least_change_taken_as_resolved": "17%"}}}, "known_limit": "In the comparison with measurements, five of nine films with much La or Zr had a calculated κ of 1.6 to 1.8 times the measured one, though two of LaLuO₃ had a third too little. So a rise in κ that comes from adding either may not be real.", "atoms_in_the_cell": {"O": 65, "Ti": 7, "Y": 6, "Zr": 21}, "density_g_per_cm3": 5.061, "youngs_modulus_gpa": 122.766, "mean_coordination": 6.265, "mean_bond_length_angstrom": 2.123, "formation_energy_ev_per_atom": -3.617, "static_dielectric_constant": 21.319, "refractive_index": 2.167, "tauc_gap_ev": 4.594, "bulk_modulus_gpa": 127.324, "shear_modulus_gpa": 45.832, "electronic_dielectric_constant": 4.521, "hse06_gap_between_levels_at_gamma_ev": 4.457, "failures": [], "structure_from_the_learned_potential": {"cubic_cell_side_angstrom": 10.799, "positions_angstrom": {"O": [[10.739, 4.323, 8.074], [5.467, 5.665, 9.299], [5.486, 3.293, 0.169], [1.711, 3.115, 6.784], [8.546, 3.857, 0.328], [3.104, 5.37, 0.818], [0.199, 5.062, 2.037], [5.523, 9.015, 4.937], [2.443, 2.557, 0.15], [3.301, 6.876, 7.394], [3.548, 9.846, 7.031], [9.967, 1.316, 5.209], [1.924, 8.772, 8.811], [9.933, 9.302, 5.644], [4.789, 0.743, 5.444], [9.965, 0.017, 0.189], [0.642, 7.321, 7.025], [7.717, 7.549, 4.734], [2.582, 1.053, 8.48], [5.031, 4.168, 2.94], [0.029, 7.964, 2.742], [8.911, 3.976, 5.184], [5.386, 3.091, 8.101], [8.495, 5.455, 2.679], [1.938, 10.252, 0.329], [6.772, 9.954, 0.971], [0.53, 3.327, 4.432], [8.183, 7.985, 1.696], [2.88, 4.098, 8.888], [9.843, 0.092, 2.809], [7.975, 4.595, 8.482], [5.94, 6.117, 1.264], [7.494, 0.053, 4.97], [10.657, 3.022, 10.289], [1.776, 10.542, 2.766], [7.853, 1.399, 10.637], [5.382, 10.56, 8.641], [0.175, 8.085, 0.224], [2.756, 7.616, 2.396], [2.243, 8.35, 5.014], [1.271, 6.261, 9.391], [10.685, 1.515, 7.819], [3.785, 3.091, 5.443], [2.517, 5.153, 3.317], [6.403, 2.928, 5.084], [4.681, 6.476, 4.524], [10.414, 6.107, 4.558], [6.592, 5.639, 6.489], [4.26, 0.651, 2.495], [8.946, 7.072, 7.672], [2.72, 2.658, 3.082], [7.692, 10.452, 7.62], [9.496, 6.204, 10.203], [9.95, 9.584, 8.52], [8.338, 2.194, 6.832], [1.861, 0.7, 5.234], [5.298, 8.315, 2.507], [1.897, 5.493, 5.605], [7.312, 8.063, 9.754], [0.723, 1.916, 1.749], [4.002, 0.645, 10.769], [6.657, 1.942, 2.732], [9.149, 2.805, 2.824], [4.292, 8.465, 10.452], [6.082, 8.057, 7.185]], "Ti": [[2.298, 3.919, 4.793], [9.384, 4.462, 9.651], [4.718, 4.05, 9.524], [2.671, 0.909, 1.243], [6.011, 7.18, 5.48], [9.734, 4.517, 3.586], [2.402, 8.316, 6.985]], "Y": [[7.295, 9.282, 3.327], [2.421, 7.391, 0.043], [6.883, 4.183, 1.716], [5.898, 1.129, 0.76], [3.696, 9.455, 3.647], [8.143, 10.185, 9.817]], "Zr": [[3.133, 1.311, 6.5], [1.894, 3.932, 1.613], [10.608, 7.732, 8.925], [9.474, 0.035, 6.886], [1.397, 2.572, 9.02], [4.37, 6.112, 2.561], [3.534, 10.128, 9.292], [9.501, 7.438, 5.795], [1.861, 5.401, 7.673], [10.358, 3.036, 6.439], [0.581, 1.203, 3.693], [6.074, 8.076, 0.591], [1.458, 6.903, 3.885], [9.668, 6.775, 1.459], [8.025, 1.902, 4.443], [9.523, 1.928, 0.861], [6.886, 3.627, 6.93], [4.803, 2.305, 3.776], [7.0, 6.617, 8.363], [0.25, 9.76, 1.512], [5.893, 10.149, 6.685]]}}, "structure_relaxed_by_dft": {"cubic_cell_side_angstrom": 10.785, "positions_angstrom": {"O": [[10.744, 4.325, 8.064], [5.485, 5.647, 9.29], [5.47, 3.291, 0.165], [1.727, 3.124, 6.771], [8.552, 3.883, 0.354], [3.096, 5.379, 0.824], [0.185, 5.054, 2.035], [5.515, 8.99, 4.922], [2.44, 2.568, 0.146], [3.307, 6.889, 7.403], [3.568, 9.852, 7.042], [9.963, 1.317, 5.206], [1.908, 8.776, 8.794], [9.963, 9.307, 5.639], [4.771, 0.721, 5.405], [9.923, 0.003, 0.207], [0.66, 7.314, 7.009], [7.716, 7.548, 4.717], [2.611, 1.072, 8.478], [4.998, 4.148, 2.922], [10.78, 7.939, 2.754], [8.87, 3.974, 5.205], [5.384, 3.078, 8.067], [8.469, 5.452, 2.701], [1.911, 10.225, 0.328], [6.752, 9.941, 0.97], [0.516, 3.337, 4.448], [8.158, 7.958, 1.667], [2.896, 4.112, 8.865], [9.803, 0.111, 2.818], [7.983, 4.572, 8.465], [5.935, 6.098, 1.255], [7.484, 0.031, 4.945], [10.623, 2.997, 10.258], [1.754, 10.524, 2.764], [7.831, 1.422, 10.619], [5.417, 10.531, 8.674], [0.167, 8.065, 0.232], [2.741, 7.621, 2.401], [2.263, 8.347, 5.016], [1.274, 6.265, 9.38], [10.7, 1.524, 7.809], [3.796, 3.092, 5.447], [2.507, 5.151, 3.311], [6.396, 2.897, 5.068], [4.687, 6.451, 4.516], [10.413, 6.08, 4.573], [6.607, 5.629, 6.471], [4.233, 0.655, 2.487], [8.949, 7.069, 7.644], [2.683, 2.655, 3.117], [7.689, 10.402, 7.582], [9.469, 6.205, 10.166], [9.938, 9.592, 8.523], [8.336, 2.158, 6.815], [1.844, 0.705, 5.243], [5.278, 8.282, 2.491], [1.93, 5.509, 5.589], [7.296, 8.059, 9.723], [0.721, 1.914, 1.737], [3.978, 0.643, 10.758], [6.647, 1.93, 2.712], [9.149, 2.807, 2.832], [4.274, 8.444, 10.44], [6.077, 8.036, 7.174]], "Ti": [[2.299, 3.907, 4.799], [9.379, 4.449, 9.639], [4.72, 4.039, 9.495], [2.641, 0.893, 1.235], [6.014, 7.171, 5.467], [9.703, 4.515, 3.611], [2.408, 8.324, 6.979]], "Y": [[7.274, 9.268, 3.297], [2.405, 7.39, 0.061], [6.866, 4.172, 1.721], [5.878, 1.13, 0.743], [3.694, 9.456, 3.642], [8.094, 10.187, 9.791]], "Zr": [[3.136, 1.316, 6.496], [1.894, 3.938, 1.622], [10.6, 7.742, 8.906], [9.478, 0.041, 6.883], [1.414, 2.581, 9.013], [4.362, 6.115, 2.555], [3.541, 10.111, 9.289], [9.494, 7.446, 5.768], [1.861, 5.413, 7.654], [10.341, 3.039, 6.439], [0.582, 1.213, 3.699], [6.068, 8.052, 0.577], [1.465, 6.899, 3.893], [9.648, 6.741, 1.438], [8.021, 1.868, 4.426], [9.508, 1.924, 0.869], [6.894, 3.614, 6.896], [4.8, 2.29, 3.772], [7.019, 6.603, 8.347], [0.216, 9.733, 1.534], [5.883, 10.124, 6.68]]}}, "run_times": ["melt and quench on the learned potential PET-MAD-S 1.6 (with VASP's single points, to correct its pressure), 6 runs (96 to 102 atoms): 7,544 to 10,258 s each on 4 vCPUs (AMD EPYC, Intel Xeon).", "r²SCAN+rVV10 relaxation in VASP, 6 runs (96 to 102 atoms): 639 to 1,005 s each on 16 vCPUs (AMD EPYC, Intel Xeon).", "r²SCAN response to a field in VASP, 4 runs (99 to 102 atoms): 1,280 to 2,288 s each on 16 vCPUs (AMD EPYC, Intel Xeon).", "r²SCAN+rVV10 force constants in VASP, 4 runs (99 to 102 atoms): 581 to 834 s each on 16 vCPUs (AMD EPYC, Intel Xeon).", "r²SCAN+rVV10 elastic constants in VASP, 6 runs (96 to 102 atoms): 996 to 1,522 s each on 16 vCPUs (AMD EPYC, Intel Xeon).", "HSE06 levels in VASP, 4 runs (99 to 102 atoms): 275 to 363 s each on 16 vCPUs (AMD EPYC, Intel Xeon).", "r²SCAN optical spectrum in VASP, 4 runs (99 to 102 atoms): 817 to 1,065 s each on 16 vCPUs (AMD EPYC)."]}